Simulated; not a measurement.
{"material": "amorphous Si₀.₈Al₀.₂O₁.₉ on monolayer MoTe₂", "family": "amorphous insulators on monolayer channels", "design": {"channel": "MoTe2", "host": "Si", "guest": "Al", "share": 0.2, "nitrogen": 0}, "what": "one cell of amorphous Si₀.₈Al₀.₂O₁.₉", "formula": "Al8O76Si32", "method": "Quenched from the melt with the learned potential PET-MAD, which also gave the vibrations, and relaxed with its cell in r²SCAN (our DFT code). The gap with vibrations is from one snapshot, so its difference from the gap at rest is noisy. A gap is at Γ. It passes over one filled level for every 20 anions, and up to as many empty ones that are spread over fewer than ten atoms. The optical permittivity is from r²SCAN in VASP.", "check_against_measurements": {"summary": "This method failed its check, against 20 barriers for holes by photoemission on MoS₂ and WS₂ of one or more layers. A change of insulator was 1.31 eV off (root mean square), where 0.5 was allowed and predicting no change gives 1.28. The values were 1.0 eV off, and the worst, one each of TiO₂ and ZnO, 2.5 eV. Three changes of channel on silica were 0.95 eV off, against 0.57. Six conduction edges by internal photoemission were from 0.4 eV too low to 1.4 eV too high. These figures are from before hydrogen was tethered to the anions in the melt. The channel's gap, which the barrier for electrons subtracts, is unchecked, as are the density, the permittivity and the bonds.", "properties": {}}, "caveats": ["By our own rule, a cell is partly crystallised if its cations' strongest Bragg peak is over half a perfect crystal's. Glassy ones have 0.15 to 0.4 of it, and some lie between.", "The hybrid's gaps of these glasses can miss those of real films by about 2 eV either way. Silica's is 9.9 eV against a measured 8.9 (Afanas'ev and Stesmans, 2000)."], "quench_ps": 13.8, "partly_crystallised": false, "density_g_cm3": 2.244, "optical_permittivity_zz": 2.137, "gap_ev": {"r2scan": 5.449, "hse06": 6.557, "dielectric_dependent_pbe0": 9.586, "dielectric_dependent_pbe0_with_vibrations": 9.342}, "cations": {"Al": {"anions_around": 4.25, "median_bond_angstrom": 1.751}, "Si": {"anions_around": 4.0, "median_bond_angstrom": 1.622}}, "largest_force_left_ev_angstrom": 0.063, "structure_from_learned_potential": {"lattice_angstrom": [[11.962, 0.0, 0.0], [0.0, 11.962, 0.0], [0.0, 0.0, 11.962]], "sites_fractional": [["O", 0.5802, 0.7645, 0.9251], ["Si", 0.0446, 0.0584, 0.4905], ["O", 0.3798, 0.9844, 0.5622], ["Si", 0.9382, 0.0769, 0.055], ["Si", 0.0882, 0.907, 0.2886], ["O", 0.0269, 0.5976, 0.3481], ["O", 0.8118, 0.2585, 0.7972], ["Si", 0.3779, 0.2667, 0.146], ["Al", 0.2424, 0.8282, 0.7641], ["O", 0.6402, 0.1507, 0.8913], ["O", 0.8135, 0.6125, 0.874], ["O", 0.7437, 0.039, 0.3623], ["O", 0.2187, 0.634, 0.4527], ["O", 0.5087, 0.7897, 0.1264], ["Si", 0.768, 0.1502, 0.8614], ["O", 0.8635, 0.496, 0.0307], ["O", 0.5216, 0.9722, 0.9948], ["Si", 0.5521, 0.3149, 0.3409], ["O", 0.8758, 0.8191, 0.8132], ["O", 0.2502, 0.9683, 0.7943], ["O", 0.2886, 0.1673, 0.1806], ["Si", 0.2852, 0.2664, 0.6188], ["O", 0.6313, 0.8336, 0.3912], ["Si", 0.3608, 0.6299, 0.8864], ["O", 0.0116, 0.4117, 0.4626], ["O", 0.9484, 0.9403, 0.0027], ["Si", 0.7721, 0.3826, 0.3626], ["Al", 0.8745, 0.9868, 0.2794], ["O", 0.1138, 0.3405, 0.0124], ["Si", 0.5972, 0.489, 0.5023], ["O", 0.0876, 0.3962, 0.2552], ["Al", 0.7893, 0.6229, 0.0379], ["Si", 0.0991, 0.6863, 0.4177], ["O", 0.1521, 0.6024, 0.659], ["O", 0.1733, 0.3338, 0.5836], ["Si", 0.6059, 0.8946, 0.9092], ["O", 0.2361, 0.6048, 0.928], ["O", 0.3654, 0.5617, 0.5916], ["O", 0.595, 0.6201, 0.4605], ["O", 0.0003, 0.9849, 0.3706], ["Si", 0.2875, 0.0959, 0.8132], ["O", 0.5957, 0.2027, 0.4094], ["Si", 0.7206, 0.1597, 0.4388], ["O", 0.9345, 0.43, 0.8145], ["Si", 0.307, 0.0651, 0.4841], ["O", 0.4189, 0.1069, 0.8337], ["Si", 0.126, 0.6282, 0.001], ["Si", 0.9787, 0.817, 0.072], ["O", 0.0395, 0.735, 0.5301], ["O", 0.29, 0.7705, 0.6201], ["O", 0.58, 0.9732, 0.2203], ["O", 0.4578, 0.2814, 0.256], ["Si", 0.5461, 0.6936, 0.0358], ["Si", 0.2978, 0.0452, 0.2307], ["O", 0.1748, 0.9888, 0.2333], ["O", 0.8722, 0.4489, 0.3041], ["O", 0.0428, 0.1909, 0.4681], ["O", 0.8443, 0.123, 0.9711], ["O", 0.8162, 0.0423, 0.7828], ["Si", 0.0524, 0.6985, 0.6627], ["O", 0.5453, 0.8008, 0.5899], ["O", 0.2508, 0.1692, 0.7041], ["O", 0.7435, 0.9045, 0.6062], ["O", 0.3495, 0.7521, 0.8305], ["O", 0.5572, 0.4806, 0.6327], ["O", 0.7088, 0.718, 0.7122], ["O", 0.8742, 0.7372, 0.0657], ["O", 0.1325, 0.7971, 0.3453], ["O", 0.2257, 0.1621, 0.9156], ["Si", 0.9383, 0.3025, 0.774], ["Si", 0.0057, 0.4618, 0.3355], ["Si", 0.428, 0.4791, 0.6789], ["O", 0.4408, 0.621, 0.9969], ["O", 0.3056, 0.3766, 0.1294], ["O", 0.5972, 0.9103, 0.7743], ["O", 0.3722, 0.9646, 0.152], ["O", 0.4099, 0.5328, 0.8015], ["O", 0.5121, 0.4104, 0.4303], ["Al", 0.8205, 0.0247, 0.6306], ["Si", 0.6525, 0.8361, 0.6734], ["Si", 0.5525, 0.7459, 0.4555], ["Si", 0.6744, 0.9253, 0.3039], ["O", 0.6527, 0.6266, 0.0786], ["O", 0.0952, 0.7619, 0.0325], ["O", 0.0291, 0.2301, 0.8416], ["O", 0.4575, 0.217, 0.0487], ["O", 0.9629, 0.2954, 0.6424], ["O", 0.7235, 0.4445, 0.4766], ["O", 0.6636, 0.3681, 0.2811], ["O", 0.929, 0.6497, 0.6933], ["O", 0.3267, 0.1966, 0.5087], ["O", 0.7843, 0.8785, 0.2464], ["O", 0.9933, 0.8745, 0.1971], ["Si", 0.9182, 0.5195, 0.9107], ["Al", 0.5055, 0.1347, 0.9424], ["Al", 0.847, 0.9352, 0.8872], ["Si", 0.8311, 0.7022, 0.7698], ["O", 0.3456, 0.0426, 0.3563], ["O", 0.4244, 0.7712, 0.4294], ["O", 0.7244, 0.9248, 0.9593], ["O", 0.9584, 0.0192, 0.5827], ["O", 0.0276, 0.5952, 0.9139], ["O", 0.1328, 0.5569, 0.1113], ["O", 0.7446, 0.129, 0.565], ["Si", 0.1112, 0.2231, 0.9518], ["Al", 0.1636, 0.4144, 0.1299], ["O", 0.1749, 0.0223, 0.4948], ["O", 0.0567, 0.1301, 0.0363], ["Al", 0.3968, 0.8446, 0.5526], ["Si", 0.2575, 0.6379, 0.5812], ["Si", 0.0482, 0.3085, 0.5386], ["Si", 0.4954, 0.9232, 0.1261], ["O", 0.8088, 0.2537, 0.3949], ["O", 0.3764, 0.354, 0.6679], ["O", 0.1019, 0.7921, 0.7444], ["O", 0.898, 0.0844, 0.1798]]}, "structure_after_r2scan": {"lattice_angstrom": [[12.078, 0.141, 0.041], [0.141, 11.845, -0.303], [0.041, -0.303, 12.066]], "sites_fractional": [["O", 0.5849, 0.7632, 0.92], ["Si", 0.0411, 0.0575, 0.4897], ["O", 0.3733, 0.9808, 0.5633], ["Si", 0.9316, 0.0831, 0.0568], ["Si", 0.0856, 0.9074, 0.286], ["O", 0.0199, 0.5958, 0.3575], ["O", 0.8112, 0.2618, 0.8032], ["Si", 0.3741, 0.2635, 0.1562], ["Al", 0.2416, 0.8275, 0.7642], ["O", 0.6376, 0.157, 0.894], ["O", 0.8219, 0.6185, 0.871], ["O", 0.7426, 0.035, 0.3641], ["O", 0.2177, 0.6387, 0.446], ["O", 0.511, 0.7927, 0.1201], ["Si", 0.7642, 0.1544, 0.8617], ["O", 0.8686, 0.5041, 0.0261], ["O", 0.5273, 0.9748, 0.9967], ["Si", 0.5558, 0.3127, 0.3414], ["O", 0.8798, 0.8231, 0.8091], ["O", 0.2501, 0.9703, 0.7858], ["O", 0.2862, 0.1675, 0.1953], ["Si", 0.2827, 0.266, 0.6232], ["O", 0.6283, 0.8341, 0.3863], ["Si", 0.3605, 0.6322, 0.8839], ["O", 0.0162, 0.4108, 0.468], ["O", 0.9505, 0.9449, 0.0004], ["Si", 0.7748, 0.3731, 0.3668], ["Al", 0.8727, 0.9823, 0.2719], ["O", 0.1138, 0.3469, 0.0117], ["Si", 0.6008, 0.4922, 0.5017], ["O", 0.0883, 0.3986, 0.2558], ["Al", 0.7919, 0.6312, 0.032], ["Si", 0.0954, 0.689, 0.4181], ["O", 0.1535, 0.6002, 0.6476], ["O", 0.1691, 0.3344, 0.5967], ["Si", 0.6113, 0.8934, 0.9087], ["O", 0.2413, 0.6033, 0.9315], ["O", 0.363, 0.5535, 0.5788], ["O", 0.6052, 0.6218, 0.4598], ["O", 0.9968, 0.9893, 0.3672], ["Si", 0.2872, 0.0969, 0.8161], ["O", 0.5962, 0.2036, 0.4125], ["Si", 0.7189, 0.1571, 0.4431], ["O", 0.9386, 0.4307, 0.8121], ["Si", 0.2994, 0.056, 0.4849], ["O", 0.4166, 0.1028, 0.8412], ["Si", 0.1307, 0.6288, 0.0032], ["Si", 0.9795, 0.8229, 0.0663], ["O", 0.0414, 0.7427, 0.5336], ["O", 0.2935, 0.7657, 0.6222], ["O", 0.5803, 0.9752, 0.2217], ["O", 0.4592, 0.28, 0.2602], ["Si", 0.5497, 0.6942, 0.0274], ["Si", 0.2954, 0.0418, 0.2342], ["O", 0.1753, 0.9822, 0.2318], ["O", 0.8746, 0.4373, 0.3123], ["O", 0.047, 0.1901, 0.4697], ["O", 0.8399, 0.12, 0.9681], ["O", 0.8119, 0.0437, 0.7802], ["Si", 0.0546, 0.6988, 0.6609], ["O", 0.5498, 0.8038, 0.5895], ["O", 0.2569, 0.1777, 0.7149], ["O", 0.7452, 0.9016, 0.6049], ["O", 0.3446, 0.7555, 0.836], ["O", 0.5567, 0.486, 0.6291], ["O", 0.7153, 0.7176, 0.7094], ["O", 0.8764, 0.745, 0.0586], ["O", 0.1203, 0.7945, 0.3406], ["O", 0.217, 0.1554, 0.921], ["Si", 0.937, 0.2998, 0.7752], ["Si", 0.0051, 0.4579, 0.3431], ["Si", 0.4271, 0.479, 0.6688], ["O", 0.4463, 0.6217, 0.9871], ["O", 0.3023, 0.3747, 0.1385], ["O", 0.6004, 0.9107, 0.7765], ["O", 0.3738, 0.9671, 0.1487], ["O", 0.4056, 0.5367, 0.7906], ["O", 0.5161, 0.417, 0.4266], ["Al", 0.8176, 0.0247, 0.6287], ["Si", 0.6571, 0.8358, 0.6726], ["Si", 0.557, 0.7474, 0.4538], ["Si", 0.6736, 0.9234, 0.3024], ["O", 0.6562, 0.6283, 0.0699], ["O", 0.0979, 0.7659, 0.0328], ["O", 0.025, 0.2269, 0.8436], ["O", 0.4514, 0.2097, 0.0567], ["O", 0.9604, 0.2909, 0.6438], ["O", 0.7253, 0.4405, 0.4801], ["O", 0.6695, 0.3567, 0.2835], ["O", 0.9349, 0.6465, 0.6896], ["O", 0.3145, 0.1895, 0.5112], ["O", 0.7821, 0.8733, 0.2414], ["O", 0.9897, 0.8817, 0.1938], ["Si", 0.925, 0.5243, 0.9089], ["Al", 0.5053, 0.1322, 0.9462], ["Al", 0.8483, 0.9426, 0.8856], ["Si", 0.8367, 0.7034, 0.7667], ["O", 0.3409, 0.0308, 0.358], ["O", 0.4281, 0.7655, 0.433], ["O", 0.7283, 0.9244, 0.9571], ["O", 0.9545, 0.0228, 0.5802], ["O", 0.0354, 0.5943, 0.9145], ["O", 0.1362, 0.5628, 0.1132], ["O", 0.7386, 0.1285, 0.5681], ["Si", 0.1047, 0.2249, 0.9542], ["Al", 0.1629, 0.4185, 0.1329], ["O", 0.1692, 0.0132, 0.4936], ["O", 0.0444, 0.1442, 0.0425], ["Al", 0.3981, 0.8401, 0.558], ["Si", 0.2579, 0.6353, 0.5726], ["Si", 0.0485, 0.3089, 0.5444], ["Si", 0.4983, 0.9275, 0.1247], ["O", 0.81, 0.2449, 0.4008], ["O", 0.3799, 0.3522, 0.6589], ["O", 0.1037, 0.7902, 0.7481], ["O", 0.8852, 0.0851, 0.1789]]}, "run_times": ["r²SCAN and HSE06 on the channel in our DFT code, 2 runs (3 to 12 atoms): 17 to 235 s each on 16 vCPUs (AMD EPYC, Intel Xeon).", "melt, quench and vibrations of the glass with PET-MAD, 6 runs (116 atoms): 2,184 to 2,346 s each on 4 vCPUs (AMD EPYC).", "r²SCAN relaxation of the glass in our DFT code, 6 runs (116 atoms): 107 to 225 s each on 16 vCPUs (AMD EPYC, Intel Xeon).", "levels of the glass in our DFT code, once with HSE06 and twice with dielectric-dependent PBE0, 6 runs (116 atoms): 189 to 423 s each on 16 vCPUs (AMD EPYC).", "melt and quench of the film with PET-MAD, 16 runs (186 atoms): 1,170 to 4,324 s each on 4 vCPUs (AMD EPYC, Intel Xeon).", "relaxation of the sheet on the film with PET-MAD and D3, 16 runs (222 atoms): 430 to 1,488 s each on 4 vCPUs (AMD EPYC, Intel Xeon).", "r²SCAN+rVV10 relaxation of the stack in our DFT code, 16 runs (222 atoms): 100 to 202 s each on 16 vCPUs (AMD EPYC, Intel Xeon)."]}